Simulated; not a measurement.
{"formula": "Sc2O3", "space_group": "Ia-3", "property": "Raman spectrum", "method": {"name": "harmonic modes at Γ, from force constants, Born charges and Raman tensors by perturbation theory in r²SCAN, with Placzek's formula for a powder's areas at 532 nm and 300 K, off resonance", "program": "Our DFT code, with our own scripts for the modes, their symmetries and their areas", "known_error": "In our tests on 40 insulators, half of 110 measured Raman lines were met within 1.4%, and nine in ten within 7%; the line of largest area was the one that is measured strongest in 8 of 10 crystals (whose spectra we took from memory), and no efficiency was set against a measured one."}, "notes": ["Strongest means of largest area. Widths aren't calculated, and a narrow line may stand taller.", "The remaining notes are on the crystal's structure and ground state.", "The gap in r²SCAN is typically 20 to 30% too narrow, by our tests."], "caution": "The crystal's structure or ground state is in some doubt; see the notes after the results.", "structure": {"cell": {"a": 9.836}, "sites": [["Sc", "8a", 0, 0, 0], ["Sc", "24d", 0.2859, 0, 0.25], ["O", "48e", 0.0955, 0.1415, 0.6311]], "relaxed_in": "r²SCAN", "starting_structure": "a measured one from the Crystallography Open Database"}, "values": {"lines_allowed_by_symmetry": 22, "strongest_line_cm-1": 415, "strongest_line_percent_of_area": 68, "strongest_line_efficiency_1e-9_per_cm_per_sr": 320, "total_efficiency_1e-9_per_cm_per_sr": 470, "lines": [{"frequency_cm-1": 186, "symmetry": "Tg", "area_percent_of_strongest": 9, "kinetic_energy_and_motion": "Sc 84%, O 16%"}, {"frequency_cm-1": 313, "symmetry": "Tg", "area_percent_of_strongest": 7, "kinetic_energy_and_motion": "Sc 64%, O 36%"}, {"frequency_cm-1": 354, "symmetry": "Eg", "area_percent_of_strongest": 3, "kinetic_energy_and_motion": "O 94%"}, {"frequency_cm-1": 415, "symmetry": "Tg", "area_percent_of_strongest": 100, "kinetic_energy_and_motion": "O 76%, Sc 24%; stretches Sc–O"}, {"frequency_cm-1": 421, "symmetry": "Eg", "area_percent_of_strongest": 7, "kinetic_energy_and_motion": "O 77%, Sc 23%; stretches Sc–O"}, {"frequency_cm-1": 480, "symmetry": "Ag", "area_percent_of_strongest": 5, "kinetic_energy_and_motion": "O 96%; stretches Sc–O"}, {"frequency_cm-1": 513, "symmetry": "Tg", "area_percent_of_strongest": 7, "kinetic_energy_and_motion": "O 96%; stretches Sc–O"}, {"frequency_cm-1": 667, "symmetry": "Tg", "area_percent_of_strongest": 1, "kinetic_energy_and_motion": "O 90%; stretches Sc–O"}], "other_lines_cm-1": [198, 212, 247, 271, 320, 354, 357, 376, 388], "optical_modes_by_where_symmetry_allows_them": {"Raman": "4Ag + 4Eg + 14Tg", "infrared": "16Tu", "neither Raman nor infrared": "5Au + 5Eu"}, "mean_electronic_permittivity": 4.26}, "measured": ["The measured highest Raman-active phonon that isn't an LO mode is 669 cm⁻¹, at room temperature, by Raman scattering, on a powder (Abrashev et al., Journal of Applied Physics, 2014).", "A measured frequency includes anharmonicity, which a harmonic one leaves out, and a mode that the measurement doesn't see can lie higher.", "Measured: electronic permittivity 4 (from n squared).", "Measured: electronic permittivity 4 (square of refractive index)."], "ground_state": {"method": "r²SCAN", "program": "our DFT code", "energy_above_hull_meV_per_atom": 0, "magnetic_order": "none"}, "notes_on_the_results": {"notes": ["Of the 22 lines, 8 are described in full, and 5 of the highest aren't listed at all. What is described has about 94% of the area, and takes in every line that has 3% of the strongest one's area or more.", "A separate calculation of its harmonic spectrum, by frozen waves, found no imaginary mode at its own wavevectors.", "The remaining notes are on the crystal's structure and ground state.", "Only estimates put some other structures of this formula higher, so one may still be lower. They rest partly on a stored DFT result in ABINIT's r²SCAN, shifted by a fit to the scale of our DFT code's r²SCAN, and partly on a structure that a learned potential relaxed, and DFT didn't."]}, "run_times": {"this_property": ["Our DFT code, r²SCAN DFPT Γ-point phonons, permittivity and Born charges with their ground state (40 atoms, 3×3×3 k-mesh): 9.7 min on 16 vCPUs (Intel Xeon).", "Our DFT code, r²SCAN DFPT Raman tensors and χ⁽²⁾ with their ground state (40 atoms, 2×2×2 k-mesh, 4×4×4 k-mesh for the field's response in a reduced basis): 16 min on 16 vCPUs (AMD EPYC).", "Together these used 7.0 vCPU-hours."]}}